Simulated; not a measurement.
{"formula": "Rb2AgF3", "space_group": "C2/c", "property": "band gap", "method": {"name": "HSE06, without phonons or spin–orbit coupling, but for the values that name the coupling", "program": "dft"}, "notes": ["Coordinates of k are in the reciprocal axes of the conventional cell."], "caution": "The crystal's structure or ground state is in some doubt; see the notes after the results.", "values": {"band_gap_eV": 4.14, "gap_type": "direct", "valence_top_at": "Γ", "conduction_bottom_at": "Γ", "least_direct_gap_eV": 4.14, "band_gap_with_spin_orbit_eV": 4.1}, "structure": {"cell": {"a": 12.243, "b": 6.816, "c": 6.674, "beta": 111.15}, "sites": [["Rb", "8f", 0.1565, 0.1528, 0.1778], ["Ag", "4e", 0, 0.5478, 0.25], ["F", "4e", 0, 0.8973, 0.25], ["F", "8f", 0.1751, 0.4912, 0.4569]], "relaxed_in": "r²SCAN", "starting_structure": "a calculated one from the Alexandria database"}, "ground_state": {"method": "r²SCAN", "program": "dft", "energy_above_hull_meV_per_atom": 51, "band_gap_eV": 2.89, "magnetic_order": "none"}, "notes_on_the_results": {"notes": ["The valence bands are as high at the zone-boundary point k = (0.5, 0.5, 0), to within 0.01 eV.", "The gap with spin–orbit coupling is HSE06's, less the 0.04 eV that the coupling takes from the gap in r²SCAN on this structure.", "The remaining notes are on the crystal's structure and ground state.", "Another structure of this formula, one built by analogy in space group Cc, lies 14 meV per atom below the crystal."], "on_the_method": {"known_error": "In our tests on ten ionic halides to which it gave 4 to 6 eV, HSE06 was 1.1 to 2.6 eV narrower than the measured band gap."}}, "run_times": {"this_property": ["HSE06 single point with band energies (12 atoms, 48 k-points, bands at 4 k-points): 25 s on 16 vCPUs (Intel Xeon).", "r²SCAN+SOC single point with band energies (12 atoms, 48 k-points, with a search for the band edges over many further k-points): 18 s on 16 vCPUs (Intel Xeon).", "Together these used 11 vCPU-minutes.", "Of these, the runs added for a study of the band edges with spin–orbit coupling (methods run: r²SCAN+SOC) used 4.8 vCPU-minutes.", "A calculation may also rest on runs that weren't added for it."]}}